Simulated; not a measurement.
{"reaction": "Ga(SH)3 → Ga(SH)2 + SH", "what": "Loss of SH from tris(sulfanyl)gallium as a radical, in the gas", "ligands": {"SH": "sulfanyl"}, "about": "Each species is calculated as one uncharged molecule in vacuum, in its lowest form found, whatever its form in a real solid, liquid or vapour. Molecules are chosen to fill series, and some have never been made.", "series": ["Loss of SH from M(SH)3 as a radical, in the gas", "Loss of X from GaX3 as a radical, in the gas", "Loss of SH from Ga(SH)Z2 as a radical, in the gas"], "method": {"program": "The DFT code, in Gaussian basis sets, with all electrons and scalar relativity (X2C).", "structures": "Shapes, conformers and spins were searched with the learned potential OrbMol-v2. The lowest few of each spin were then relaxed in PBE0-D3(BJ), which also gave the harmonic vibrations. That used x2c-TZVPPall on C and H, and the energies' basis on other atoms.", "energies": "Single points on those structures, each with a search for lower electronic states, in x2c-TZVPPall (quadruple zeta from K on) with added diffuse functions, and with no counterpoise correction. Open shells are unrestricted, and so is a singlet where that lowers it. Each species has the spin that is lowest in ωB97M-V, which is the main method. ωB97M(2) is a double hybrid.", "CCSD(T)": "On restricted Hartree–Fock orbitals, in x2c-TZVPPall, plus MP2's change on going to x2c-QZVPPall with added diffuse functions. Hf to Hg instead have cc-pwCVTZ-PP and cc-pwCVQZ-PP, with core potentials. The valence is correlated, with any shells just under it, and the rest is frozen. It isn't extrapolated to a complete basis.", "thermal_terms": "An ideal gas at 1 bar, of rigid rotors with PBE0-D3(BJ)'s unscaled harmonic vibrations. The entropy of modes under about 100 cm⁻¹ is damped by Grimme's formula. Only one conformer counts, so entropies and free energies of floppy molecules are rough. All the methods share these terms, and the spin–orbit shift.", "charges_and_bond_orders": "Intrinsic charges and spin populations come from the DFT code's own form of intrinsic atomic orbitals, and bond orders are Wiberg–Mayer indices in similar orbitals.", "spin_orbit_coupling": "Only degenerate radicals' first-order lowering is counted, from their PBE0 orbitals, or for a free atom from the DFT code's built-in PBE atom."}, "check_against_measurements": "This reaction counts as unchecked, as the check had too few cases like it. On 36 measured main-group bond enthalpies (nearly all to H, halogens or alkyls, and none of them to Ga or In), ωB97M-V is off by a mean of 10 kJ/mol (3.1%), and passes the marks that were set beforehand.", "check_of_the_search": "Of 139 random reactions that were searched again, with 2.5 times the effort and other random starts, 0 of 263 species and 2 of 32 saddles came out over 4 kJ/mol lower. The largest fall in a barrier was 41 kJ/mol (13%). The reaction enthalpies moved by a mean of 0.1 kJ/mol (0.04%). That leaves out 1 whose repeat hadn't ended.", "products_less_reactants": {"enthalpy_at_298_K_kJ_per_mol": {"ωB97M-V": 337.1, "PBE0-D3(BJ)": 333.1, "r²SCAN-D4": 328.4, "ωB97M(2)": 343.0, "CCSD(T)": 340.2}, "agreement": "The 5 values agree on its sign. They span 15 kJ/mol, or 4% of ωB97M-V's.", "its_parts_kJ_per_mol": {"ωB97M-V electronic energy": 346.1, "spin–orbit shift": -2.3, "PBE0-D3(BJ) zero-point energy": -10.2, "heating to 298 K": 3.5}, "PBE0-D3(BJ)_entropy_at_298_K_J_per_mol_K": 157, "ωB97M-V_Gibbs_energy_at_1_bar_kJ_per_mol": {"298 K": 290, "500 K": 258, "700 K": 226}, "D3(BJ)_dispersion's_part_of_PBE0's_value_kJ_per_mol": 7.3}, "the_broken_bond_in_PBE0-D3(BJ)": {"ligand": "SH", "distances_Å": {"Ga–S": 2.186}, "bond_order": 1.07, "relaxed_force_constant_N_per_m": 219, "ligand's_intrinsic_charge_e": -0.18, "ligand's_Bader_charge_e": -0.43, "electronic_energy_to_part_the_unrelaxed_fragments_kJ_per_mol": 348, "their_relaxation_afterwards_kJ_per_mol": {"the rest": -7, "the ligand": 0}}, "ceilings_on_the_rate": {"method": "A rough ceiling, as no path was searched: the equilibrium constant, times the rate at which the two products would rejoin if every collision of hard spheres 5 Å across did so, and at most kT/h. A barrier to rejoining, a change of spin or the need to line up makes the real rate lower, perhaps by powers of ten. It's the forward rate alone, in the high-pressure limit, so a small molecule at a reactor's pressure can be far slower, and a surface far faster. The rates aren't checked against measurements, and an error of 10 kJ/mol changes one 8-fold at 300 °C. The methods share their entropies, whose error can be tenfold too, and isn't in the spread.", "200 °C": {"log10_of_the_rate_per_s": {"ωB97M-V": -19.1, "PBE0-D3(BJ)": -18.7, "r²SCAN-D4": -18.1, "ωB97M(2)": -19.7, "CCSD(T)": -19.4}, "spread_across_methods_in_powers_of_ten": 1.6, "in_ωB97M-V": {"set_by": "the products' parting", "ΔH_kJ_per_mol": 337, "log10_of_the_prefactor_of_exp(−ΔH/RT)_per_s": 18.1}}, "300 °C": {"log10_of_the_rate_per_s": {"ωB97M-V": -12.6, "PBE0-D3(BJ)": -12.3, "r²SCAN-D4": -11.8, "ωB97M(2)": -13.2, "CCSD(T)": -12.9}, "spread_across_methods_in_powers_of_ten": 1.3, "in_ωB97M-V": {"set_by": "the products' parting", "ΔH_kJ_per_mol": 336, "log10_of_the_prefactor_of_exp(−ΔH/RT)_per_s": 18.0}}, "400 °C": {"log10_of_the_rate_per_s": {"ωB97M-V": -8.1, "PBE0-D3(BJ)": -7.8, "r²SCAN-D4": -7.4, "ωB97M(2)": -8.6, "CCSD(T)": -8.3}, "spread_across_methods_in_powers_of_ten": 1.1, "in_ωB97M-V": {"set_by": "the products' parting", "ΔH_kJ_per_mol": 335, "log10_of_the_prefactor_of_exp(−ΔH/RT)_per_s": 17.9}}}, "species": [{"species": "Ga(SH)3", "name": "tris(sulfanyl)gallium", "formula": "H3GaS3", "spin": "singlet", "starts_relaxed": {"by the learned potential": 32, "by DFT, until clearly higher": 4}, "in_PBE0-D3(BJ)": {"bonds_to_the_centre": [{"ligand": "SH", "count": 3, "distances_Å": {"Ga–S": 2.186}, "bond_order": 1.07, "relaxed_force_constant_N_per_m": 219, "ligand's_intrinsic_charge_e": -0.18}], "angles_degrees": {"S–Ga–S": [120]}, "centre's_charge_e": {"intrinsic": 0.55, "Bader": 1.28}, "dipole_moment_D": 0.01, "highest_filled_level_eV": -7.72, "orbital_gap_eV": 6.54, "zero_point_energy_kJ_per_mol": 74.5, "entropy_at_298_K_J_per_mol_K": 362, "strongest_harmonic_infrared_bands_[cm⁻¹,km/mol]": [[108, 13], [152, 29], [432, 115], [723, 10], [2708, 8]], "atoms_Å": "Ga 0.000 0.000 0.000; S 1.036 1.838 0.571; H 2.111 1.188 1.046; S 0.939 -1.939 0.365; H -0.089 -2.630 -0.155; S -1.973 0.102 -0.934; H -2.013 1.444 -0.902"}}, {"species": "Ga(SH)2", "name": "bis(sulfanyl)gallium", "formula": "H2GaS2", "spin": "doublet", "⟨S²⟩_in_ωB97M-V": 0.754, "starts_relaxed": {"by the learned potential": 32, "by DFT, until clearly higher": 3}, "in_PBE0-D3(BJ)": {"bonds_to_the_centre": [{"ligand": "SH", "count": 2, "distances_Å": {"Ga–S": 2.225}, "bond_order": 1.14, "relaxed_force_constant_N_per_m": 179, "ligand's_intrinsic_charge_e": -0.17}], "angles_degrees": {"S–Ga–S": [115]}, "centre's_charge_e": {"intrinsic": 0.35, "Bader": 0.84}, "centre's_intrinsic_spin_population": 0.7, "dipole_moment_D": 2.14, "highest_filled_level_eV": -6.27, "orbital_gap_eV": 2.82, "zero_point_energy_kJ_per_mol": 48.1, "entropy_at_298_K_J_per_mol_K": 324, "strongest_harmonic_infrared_bands_[cm⁻¹,km/mol]": [[243, 18], [339, 10], [396, 71], [648, 14], [2713, 11]], "atoms_Å": "Ga 0.000 0.000 0.000; S 2.200 -0.225 0.246; H 2.208 -1.479 -0.233; S -0.827 1.968 0.628; H -2.087 1.633 0.309"}}, {"species": "SH", "name": "sulfanyl radical", "formula": "HS", "smiles": "[SH]", "spin": "doublet", "⟨S²⟩_in_ωB97M-V": 0.753}], "run_times": ["search over shapes, conformers and spins, with the learned potential OrbMol-v2, 3 runs (2 to 7 atoms): 11 to 47 s each on 4 vCPUs (AMD EPYC).", "PBE0-D3(BJ) relaxations and vibrations, in the DFT code, 3 runs (2 to 7 atoms): 5 to 317 s each on 4 vCPUs (AMD EPYC).", "single points in four functionals, with PBE0's charges and bond orders, in the DFT code, 3 runs (2 to 7 atoms): 8 to 72 s each on 4 vCPUs (AMD EPYC).", "CCSD(T) in a triple-zeta basis, and MP2 in a quadruple-zeta one, in the DFT code, 2 runs (5 to 7 atoms): 25 to 41 s each on 8 vCPUs (AMD EPYC).", "CCSD(T) in a triple-zeta basis, and MP2 in a quadruple-zeta one, in the DFT code (2 atoms): 4 s on 4 vCPUs (AMD EPYC).", "PBE0-D3(BJ) single points of the two unrelaxed fragments, in the DFT code (5 atoms): 7 s on 4 vCPUs (AMD EPYC)."]}